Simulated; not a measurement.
{"material": "amorphous SiO₂/largely crystalline HfO₂ with an oxide layer of 75% Y and 25% La", "family": "dipole layers between amorphous silica and largely crystalline hafnia", "design": {"dopant": "Y", "codopant": "La", "share": 25}, "added_cations_1e14_per_cm2": {"La": 1.81, "Y": 5.44}, "method": "Learned potentials made this structure. NEP89 quenched the two films, and PET-MAD relaxed them, and then, with every mass set to 25 u, melted the middle of the stack at 5000 K, held it at 3200 K for 4.5 ps, cooled it to 1400 K in 9 ps and then to 100 K, and relaxed it. r²SCAN at 500 eV (PAW, Γ point, dipole correction) then relaxed it for up to 12 steps, towards 0.12 eV/Å. Atoms tagged 0 stayed where the potentials put them, and those tagged 2 moved as one body. The undoped stacks' and crystalline oxides' values were calculated beforehand in the DFT code, with the same PAW files. A threshold shift is the vacuum step of a blank, which is the same stack with a layer of HfO₂, less this stack's.", "check_against_measurements": "This method missed its check: for six elements, differences between mean shifts were 0.32 V off, where 0.25 was allowed and predicting no change gives 0.44. That supports a large change's direction, and not its size. The other quantities are unchecked. Measured with Y alone, in other stacks: −0.14 V for 0.1 nm of its oxide, and −0.22 V for 0.7 nm (Zheng et al., IEEE Transactions on Electron Devices, 2022).", "limits": "There is no silicon channel, gate metal or fixed charge, and the layer was put at the interface by hand. The potentials have no explicit long-range electrostatics. PET-MAD's energies favour large dipoles more than r²SCAN's do, so it probably exaggerates differences between layers. The slab's free faces can set its gap. The melt's height is fixed by an assumed volume for each oxide, which the added thickness mostly repeats.", "note": "This is one small glass. Its step scatters from glass to glass by 0.6 to 1.2 V, depending on the layer, so only the mean of many is a prediction. A state's shares are as the DFT code divides it among the atoms, and another division would give other shares.", "zero_of_the_shifts": "The blank only adds HfO₂ to HfO₂, which should shift nothing, yet its vacuum step lies 0.26 ± 0.05 V from that of the stack with no layer, for an unknown cause. So the zero of these shifts is unsure by about that much, and those from the blank were mostly more negative than the measured ones.", "threshold_shift_of_all_cells_V": {"mean": -0.357, "standard_error": 0.072, "cells": 128, "mean_from_the_stack_with_no_layer": -0.092}, "r2SCAN": {"vacuum_step_hafnia_less_silica_eV": -1.38, "slab_gap_eV": 4.241, "highest_filled_state_shares": {"O": 0.94, "Si": 0.0, "Hf": 0.02, "Y": 0.03, "La": 0.0}, "lowest_empty_state_shares": {"O": 0.4, "Si": 0.0, "Hf": 0.6, "Y": 0.0, "La": 0.0}, "threshold_shift_V": -0.264, "largest_force_left_eV_per_angstrom": 0.089, "dopants": {"La": {"effective_coordination_number": 4.91, "oxygen_bond_angstrom": 2.421, "share_of_its_oxygens_on_Si": 0.58, "share_of_its_oxygens_on_Hf": 0.42}, "Y": {"effective_coordination_number": 5.71, "oxygen_bond_angstrom": 2.272, "share_of_its_oxygens_on_Si": 0.26, "share_of_its_oxygens_on_Hf": 0.7}}, "Si_O_Si_bridges": 43, "oxygens_on_one_Si": 10, "O_O_bonds": 0}, "structure_from_the_learned_potentials": {"cell_angstrom": [10.5, 10.5, 29.0], "elements": "O Si Si O O Si Si O O Si O O Si O O O O O Si O O O O O O O O O Si O O Si O O O Si Si O O O Si O O O Si O O Si O O Si Si Si O Si O O O O Si O O Si Si Si O Si Si O O O O O O Hf O Hf Hf O O O O Hf Hf O Hf O O O O O O Hf Hf O O Hf Hf O O Hf O O Hf Hf O O O O Hf Hf O O Hf O O Hf O O O O O Hf O O Hf O Hf O Hf O O O O Hf O O O Hf O O O O Hf Y Y O O O O La Y Y O O Y Y O O O La O O O", "tags": "01110100000101101000111101010101000000001111011110100011100101011101100111221122212122111222121122112212222111121121112212121211122222121122112111111111111111111111", "positions_angstrom": [[0.079, 10.281, 7.572], [7.852, 3.692, 15.074], [6.94, 5.582, 10.158], [1.154, 3.787, 9.78], [1.404, 2.57, 7.368], [6.367, 3.594, 8.9], [5.028, 10.358, 6.937], [2.867, 2.865, 5.258], [10.083, 4.404, 7.592], [9.795, 4.608, 5.981], [2.537, 8.238, 8.341], [6.155, 5.238, 8.719], [1.362, 2.436, 5.747], [9.053, 8.592, 11.916], [5.388, 0.291, 10.881], [9.0, 10.304, 5.413], [8.136, 6.665, 10.182], [5.268, 10.115, 8.516], [1.043, 3.939, 8.168], [8.203, 4.44, 5.629], [9.116, 9.057, 9.253], [7.386, 3.963, 10.206], [10.081, 3.074, 11.642], [1.212, 9.643, 9.804], [4.459, 1.349, 6.633], [0.72, 0.749, 11.7], [0.972, 0.906, 5.357], [4.442, 8.206, 10.258], [0.024, 10.211, 5.935], [1.722, 1.832, 17.52], [4.045, 9.175, 6.404], [4.477, 1.679, 10.731], [6.815, 3.069, 7.412], [0.403, 8.743, 5.414], [2.076, 5.134, 7.773], [9.358, 0.05, 8.625], [3.682, 5.298, 7.995], [0.218, 3.483, 5.22], [10.279, 6.094, 5.531], [7.656, 1.917, 5.294], [4.265, 6.643, 10.719], [0.988, 7.197, 10.282], [9.713, 0.321, 15.905], [2.997, 1.185, 10.248], [0.621, 7.326, 6.154], [3.737, 5.615, 9.589], [4.656, 2.104, 12.297], [5.457, 9.434, 9.967], [6.894, 8.908, 10.368], [2.228, 7.192, 5.943], [1.983, 0.045, 10.908], [4.264, 2.882, 6.104], [7.805, 0.562, 6.158], [8.265, 0.832, 7.703], [9.821, 1.517, 11.348], [5.225, 2.633, 9.617], [5.737, 6.072, 11.181], [6.435, 10.212, 6.154], [4.238, 3.925, 7.362], [1.422, 6.856, 11.815], [4.31, 6.599, 7.242], [0.769, 5.379, 12.03], [3.308, 7.849, 6.952], [0.992, 3.873, 11.421], [1.073, 8.176, 8.994], [9.524, 1.158, 9.796], [7.058, 3.302, 5.842], [8.373, 8.276, 10.529], [3.105, 6.574, 11.879], [5.545, 3.432, 5.225], [0.199, 7.421, 7.738], [8.787, 0.888, 12.399], [9.632, 7.29, 20.082], [4.3, 7.219, 20.101], [4.172, 3.738, 22.254], [0.29, 3.741, 23.729], [8.337, 7.401, 18.382], [3.029, 7.205, 18.415], [5.587, 5.493, 21.771], [3.058, 5.488, 21.966], [2.732, 0.237, 23.777], [6.932, 4.059, 19.51], [6.836, 1.987, 23.355], [0.496, 5.452, 19.529], [8.309, 5.489, 21.967], [6.836, 8.987, 23.355], [9.767, 2.065, 17.9], [9.705, 8.872, 17.943], [4.144, 0.293, 15.959], [7.981, 7.237, 23.778], [5.541, 3.741, 23.726], [5.585, 1.991, 21.769], [2.807, 3.713, 17.491], [1.587, 8.986, 23.356], [2.735, 9.886, 12.159], [1.719, 0.256, 19.742], [1.586, 5.487, 23.357], [4.173, 7.238, 22.256], [6.84, 7.017, 19.684], [1.391, 0.935, 14.515], [1.586, 1.987, 23.355], [0.291, 0.241, 23.728], [4.304, 2.297, 17.92], [9.424, 3.738, 22.255], [9.423, 7.24, 22.255], [0.29, 7.243, 23.731], [0.336, 1.992, 21.771], [4.672, 6.872, 15.13], [4.438, 3.978, 15.692], [5.829, 5.605, 16.015], [5.514, 5.443, 19.697], [3.059, 8.987, 21.967], [1.629, 7.161, 19.879], [8.456, 3.6, 18.364], [7.982, 0.237, 23.777], [1.902, 5.639, 17.827], [0.384, 1.993, 15.879], [9.364, 5.484, 18.181], [2.731, 7.235, 23.779], [3.058, 1.99, 21.965], [1.94, 8.827, 17.996], [8.308, 8.989, 21.966], [5.684, 8.834, 19.631], [2.732, 3.737, 23.78], [4.35, 3.861, 20.194], [9.422, 0.239, 22.253], [1.616, 3.68, 19.311], [8.569, 0.164, 17.625], [9.679, 0.252, 19.966], [4.172, 0.239, 22.254], [5.54, 0.242, 23.727], [0.337, 5.493, 21.772], [8.308, 1.989, 21.965], [5.54, 7.241, 23.73], [0.517, 9.012, 19.565], [0.337, 8.991, 21.771], [7.37, 9.33, 18.776], [1.771, 3.703, 15.747], [6.837, 5.487, 23.356], [5.587, 8.991, 21.772], [7.239, 3.829, 16.663], [9.674, 3.667, 20.087], [7.982, 3.737, 23.779], [0.566, 1.885, 19.565], [3.446, 0.625, 13.777], [5.553, 8.935, 15.766], [5.503, 10.116, 13.836], [2.217, 3.369, 12.344], [4.587, 5.596, 17.887], [7.041, 10.436, 16.334], [10.381, 9.687, 13.57], [5.829, 1.831, 16.331], [5.64, 2.15, 19.639], [9.409, 3.304, 15.229], [7.266, 1.731, 18.241], [6.655, 1.006, 12.822], [3.2, 0.171, 18.024], [4.588, 8.682, 17.91], [4.664, 0.119, 19.943], [1.055, 7.759, 13.072], [2.952, 4.759, 14.065], [7.203, 5.071, 14.55], [6.985, 2.421, 14.479], [7.019, 7.103, 16.816]]}, "structure_after_r2SCAN": {"cell_angstrom": [10.5, 10.5, 29.0], "elements": "O Si Si O O Si Si O O Si O O Si O O O O O Si O O O O O O O O O Si O O Si O O O Si Si O O O Si O O O Si O O Si O O Si Si Si O Si O O O O Si O O Si Si Si O Si Si O O O O O O Hf O Hf Hf O O O O Hf Hf O Hf O O O O O O Hf Hf O O Hf Hf O O Hf O O Hf Hf O O O O Hf Hf O O Hf O O Hf O O O O O Hf O O Hf O Hf O Hf O O O O Hf O O O Hf O O O O Hf Y Y O O O O La Y Y O O Y Y O O O La O O O", "tags": "01110100000101101000111101010101000000001111011110100011100101011101100111221122212122111222121122112212222111121121112212121211122222121122112111111111111111111111", "positions_angstrom": [[0.079, 10.281, 7.572], [7.781, 3.596, 14.726], [6.888, 5.557, 10.132], [1.135, 3.748, 9.77], [1.404, 2.57, 7.368], [6.322, 3.589, 8.866], [5.028, 10.358, 6.937], [2.867, 2.865, 5.258], [10.083, 4.404, 7.592], [9.795, 4.608, 5.981], [2.537, 8.238, 8.341], [6.108, 5.23, 8.691], [1.362, 2.436, 5.747], [9.046, 8.451, 11.853], [5.166, 0.264, 10.803], [9.0, 10.304, 5.413], [8.009, 6.705, 10.061], [5.268, 10.115, 8.516], [1.043, 3.939, 8.168], [8.203, 4.44, 5.629], [8.987, 9.077, 9.212], [7.33, 3.941, 10.18], [9.995, 3.046, 11.615], [1.097, 9.594, 9.759], [4.459, 1.349, 6.633], [0.707, 0.732, 11.642], [0.972, 0.906, 5.357], [4.484, 8.111, 10.166], [0.024, 10.211, 5.935], [1.43, 1.633, 17.389], [4.045, 9.175, 6.404], [4.345, 1.691, 10.571], [6.815, 3.069, 7.412], [0.403, 8.743, 5.414], [2.076, 5.134, 7.773], [9.358, 0.05, 8.625], [3.682, 5.298, 7.995], [0.218, 3.483, 5.22], [10.279, 6.094, 5.531], [7.656, 1.917, 5.294], [4.262, 6.586, 10.706], [0.989, 7.132, 10.246], [9.506, 0.199, 15.642], [2.865, 1.202, 10.069], [0.621, 7.326, 6.154], [3.725, 5.548, 9.593], [4.571, 2.187, 12.085], [5.413, 9.409, 9.955], [6.853, 9.038, 10.534], [2.228, 7.192, 5.943], [1.919, 0.034, 10.791], [4.264, 2.882, 6.104], [7.805, 0.562, 6.158], [8.265, 0.832, 7.703], [9.799, 1.476, 11.32], [5.182, 2.585, 9.482], [5.717, 6.017, 11.191], [6.435, 10.212, 6.154], [4.238, 3.925, 7.362], [1.418, 6.806, 11.777], [4.31, 6.599, 7.242], [0.805, 5.306, 12.002], [3.308, 7.849, 6.952], [0.934, 3.788, 11.399], [1.075, 8.126, 8.98], [9.54, 1.181, 9.754], [7.058, 3.302, 5.842], [8.296, 8.28, 10.487], [3.093, 6.557, 11.837], [5.545, 3.432, 5.225], [0.199, 7.421, 7.738], [8.743, 0.781, 12.289], [9.238, 7.05, 19.674], [3.898, 6.967, 19.661], [3.725, 3.492, 21.809], [-0.157, 3.494, 23.283], [7.968, 7.19, 17.966], [2.635, 7.002, 18.007], [5.14, 5.246, 21.326], [2.611, 5.241, 21.521], [2.285, -0.01, 23.331], [6.532, 3.831, 19.088], [6.388, 1.74, 22.909], [0.082, 5.28, 19.163], [7.862, 5.242, 21.521], [6.389, 8.74, 22.909], [9.463, 1.914, 17.539], [9.351, 8.627, 17.531], [3.822, 0.081, 15.634], [7.534, 6.99, 23.333], [5.094, 3.494, 23.281], [5.138, 1.744, 21.324], [2.539, 3.507, 17.527], [1.14, 8.739, 22.91], [2.755, 9.874, 11.975], [1.327, -0.027, 19.399], [1.139, 5.24, 22.911], [3.726, 6.992, 21.81], [6.432, 6.766, 19.217], [1.209, 0.824, 14.365], [1.139, 1.741, 22.909], [-0.156, -0.006, 23.282], [4.069, 2.096, 17.449], [8.977, 3.491, 21.809], [8.976, 6.993, 21.809], [-0.157, 6.996, 23.285], [-0.111, 1.745, 21.325], [4.426, 6.636, 14.704], [4.524, 3.734, 14.975], [5.694, 5.387, 15.491], [5.122, 5.204, 19.239], [2.612, 8.74, 21.521], [1.247, 7.001, 19.497], [8.113, 3.401, 17.983], [7.535, -0.01, 23.332], [1.507, 5.41, 17.56], [0.209, 1.909, 15.675], [8.998, 5.291, 17.785], [2.284, 6.988, 23.334], [2.611, 1.743, 21.52], [1.568, 8.611, 17.553], [7.861, 8.742, 21.521], [5.313, 8.589, 19.198], [2.285, 3.49, 23.334], [3.889, 3.606, 19.666], [8.975, -0.008, 21.808], [1.209, 3.486, 19.127], [8.275, -0.034, 17.28], [9.262, 0.04, 19.498], [3.724, -0.008, 21.808], [5.093, -0.004, 23.282], [-0.11, 5.246, 21.326], [7.862, 1.742, 21.519], [5.093, 6.995, 23.284], [0.15, 8.789, 19.152], [-0.11, 8.745, 21.325], [7.021, 9.119, 18.435], [1.723, 3.473, 15.671], [6.39, 5.24, 22.91], [5.14, 8.744, 21.326], [7.031, 3.716, 16.255], [9.253, 3.456, 19.696], [7.535, 3.49, 23.333], [0.204, 1.642, 19.206], [3.238, 0.805, 13.522], [5.22, 8.782, 15.354], [5.345, 10.332, 13.681], [2.093, 3.181, 12.334], [4.18, 5.275, 17.425], [6.775, 10.167, 15.998], [10.246, 9.557, 13.54], [5.607, 1.63, 15.826], [5.327, 1.896, 19.19], [9.338, 3.268, 14.969], [6.96, 1.551, 17.791], [6.572, 0.986, 12.504], [2.873, -0.063, 17.627], [4.237, 8.42, 17.479], [4.287, -0.115, 19.486], [1.053, 7.689, 13.036], [2.777, 4.742, 13.974], [7.195, 4.98, 14.145], [7.001, 2.288, 14.155], [6.722, 6.936, 16.383]]}, "run_times": ["melt and quench of 2 cells with the learned potential PET-MAD, 64 runs (164 atoms): 2,254 to 5,238 s each on 4 vCPUs (AMD EPYC, Intel Xeon).", "r²SCAN relaxation, 128 runs (164 atoms): 128 to 759 s each on 16 vCPUs (AMD EPYC, Intel Xeon).", "HSE06 single point, 4 runs (164 atoms): 476 to 512 s each on 16 vCPUs (AMD EPYC)."]}